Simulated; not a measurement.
{"formula": "Gd2MgGe2", "space_group": "P4/mbm", "property": "altermagnetism and spin splitting", "method": {"name": "r²SCAN", "program": "dft", "known_error": "Its classing of a given order agreed with a second analysis for all 137 antiferromagnets in our tests, so it is as sure as the calculated order and structure."}, "notes": ["The remaining notes are on the crystal's structure and ground state.", "r²SCAN can choose the wrong magnetic order in a metal."], "values": {"is_altermagnet": false, "largest_spin_moment_within_a_sphere_μB": 7.15, "best_other_order_less_best_altermagnet_meV_per_magnetic_atom": -26}, "structure": {"cell": {"a": 7.302, "c": 4.304}, "sites": [["Gd", "4g", 0.1773, 0.6773, 0], ["Mg", "2b", 0, 0, 0.5], ["Ge", "4h", 0.3777, 0.8777, 0.5]], "relaxed_in": "r²SCAN", "starting_structure": "a measured one from the Crystallography Open Database"}, "ground_state": {"method": "r²SCAN", "program": "dft", "energy_above_hull_meV_per_atom": 0, "magnetic_order": "antiferromagnetic"}, "notes_on_the_results": {"notes": ["In the calculated order, spins are parallel out to 3.66 Å, and opposed in half of the Gd–Gd pairs at 3.80 Å and in none at 4.30 Å. The real crystal's pattern can be another.", "It isn't an altermagnet, since a translation takes one spin's atoms to the other's, which makes the two spins' bands the same at every k-point. Of the orders that were searched, the best altermagnet lies 26 meV per Gd higher. That compares the best order of each sort on the structure and k-points of the search's rougher runs, and so leaves out what each gains by relaxing."]}}